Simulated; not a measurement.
{"formula": "CuBr", "space_group": "F-43m", "property": "the optical frequencies, with the atoms that move in each", "method": {"name": "lattice dynamics at Γ, starting from the crystal as relaxed in OFR2", "program": "VASP 6.6.1", "run_in": "OFR2", "as_run": ["VASP calculated the vibrations at Γ from displacements in OFR2, for the relaxed crystal."], "in_general": "The harmonic frequencies at the zone centre of the primitive cell are calculated in the ground state's own method and magnetic order, for a metal or an insulator. They leave out the longitudinal shift, anharmonicity and the rest of the zone, so they can't show that a crystal is stable. Against 15 or more crystals' measurements, r²SCAN's and HSE06's highest frequency was typically 2 or 3% off, more if soft. Our DFT code gives the force constants, or VASP the forces on displaced atoms, from which our own scripts take them. The scripts impose the crystal's symmetry and the acoustic sum rule, and find the modes."}, "notes": ["VASP calculated the vibrations at Γ from displacements in OFR2, for the relaxed crystal."], "structure": {"cell": {"a": 5.587}, "sites": [["Cu", "4a", 0, 0, 0], ["Br", "4c", 0.25, 0.25, 0.25]], "relaxed_in": "OFR2", "starting_structure": "a measured one from the Crystallography Open Database"}, "values": {"lowest_optical_vibration_at_Γ_in_cm⁻¹": 146, "highest_vibration_at_Γ_without_the_longitudinal_shift_in_cm⁻¹": 146}, "notes_on_the_results": {"notes": ["Optical vibrations at Γ in cm⁻¹: 146 (×3). Its kinetic energy is 56% Cu and 44% Br. In a polar crystal these are the transverse frequencies.", "Each element's frequency in cm⁻¹, if one of its atoms moved in every primitive cell, all in step, with the other atoms held, as a root mean square over sites and directions: Cu 109 and Br 97. That leaves out the forces between an atom and its own copies, the nearest 4.0 Å away, so an atom that moved alone could be far faster. The root mean square of all the frequencies at Γ, with the three acoustic ones as zero, is 103 cm⁻¹."]}, "run_times": {"this_calculation": ["VASP, OFR2 forces in one displaced cell for Γ phonons, 2 runs (2 atoms, 1,024 k-points): 26 to 37 s each on 16 vCPUs (AMD EPYC)."]}}